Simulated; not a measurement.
{"subject": "rutile GeO₂ with W on 4.17% of the Ge sites (1.5×10²¹ cm⁻³)", "series": ["Dopants on 4.17% of the Ge sites of rutile GeO₂ (1.5×10²¹ cm⁻³)", "W on Ge in rutile GeO₂"], "host": {"name": "rutile GeO₂", "space_group": "P4_2/mnm", "conventional_vectors_ang": {"a": [4.412, 0.0, 0.0], "b": [0.0, 4.412, 0.0], "c": [0.0, 0.0, 2.87]}, "about": "Its lattice was relaxed beforehand in our DFT code, with r²SCAN.", "conduction_edge_at": "Γ", "valence_edge_at": "Γ"}, "cell": {"about": "One neutral dopant in a periodic cell with the undoped lattice, so the dopants form an ordered array, all of them substitutional, with no pairs, clusters or compensating defects. It doesn't show whether so much can be dissolved, or how much of it would be active in a real sample. In particular, one neutral dopant can't form a negative DX centre by taking another's electron.", "formula": "Ge23O48W", "nearest_dopants_apart_ang": 8.8, "vectors_ang": [[0.0, 8.823, 0.0], [-8.823, 0.0, 0.0], [4.412, 4.412, 8.61]]}, "structure": {"method": "r²SCAN in VASP 6.6.1 (our patched build), on a k-mesh of 3×3×3, through Γ, with our own optimiser. PBEsol first relaxed 6 starts with no symmetry in a cell of 72 atoms: the dopant on its site, with its neighbours moved out or in, with a bond broken in either of two ways, and shaken. r²SCAN then relaxed the lowest few there, each with the symmetry that it nearly had, and the best once more with no symmetry and a bond stretched. That search was repeated in a cell of 48 atoms, where free electrons cost more, and its best form, if new, was tried too. A form with less symmetry is taken only if it's lower by about 0.03 eV. In r²SCAN, a dopant whose valence differs from the replaced atom's began with a moment, and unless one is given lost it, or was lower without it. A hybrid's own relaxation, which wasn't run, might trap a carrier that this leaves free.", "known_error": "The search can miss a lower form for a dopant with two or more spare electrons. ", "site": "Ge site, beside 6 O", "point_group": "mmm", "keeps_the_site's_symmetry": true, "dopant's_move_ang": 0.0, "bonds_ang": ["O 1.966", "O 1.966", "O 1.993", "O 1.993", "O 1.993", "O 1.993"], "moment_bohr_magnetons": 1.93, "the_replaced_atom's_bonds_ang": ["O 1.878", "O 1.878", "O 1.878", "O 1.878", "O 1.908", "O 1.908"], "atoms_near_the_dopant_ang": ["W 0.000 0.000 0.000", "O 1.391 1.390 0.000", "O -1.390 -1.390 0.000", "O -0.888 0.888 1.548", "O -0.888 0.888 -1.548", "O 0.888 -0.888 1.548", "O 0.888 -0.888 -1.548", "Ge 0.000 0.000 -2.926", "Ge 0.000 0.000 2.926", "O -3.045 1.338 0.000", "O -1.338 3.045 0.000", "O 1.338 -3.045 0.000", "O 3.045 -1.338 0.000", "Ge -2.217 2.217 1.450", "Ge -2.217 2.217 -1.450", "Ge 2.217 -2.217 1.450", "Ge 2.217 -2.217 -1.450", "O 1.358 1.358 -2.874", "O -1.358 -1.358 2.874", "O -1.358 -1.358 -2.874", "O 1.358 1.358 2.874", "Ge 2.233 2.233 1.449", "Ge 2.233 2.233 -1.449", "Ge -2.233 -2.233 1.449", "Ge -2.233 -2.233 -1.449", "O 0.861 3.557 1.434", "O 3.557 0.861 1.434", "O 0.861 3.557 -1.434", "O 3.557 0.861 -1.434", "O -3.557 -0.861 1.434", "O -0.861 -3.557 1.434", "O -3.557 -0.861 -1.434", "O -0.861 -3.557 -1.434"], "other_forms": [{"energy_over_it_eV": 0.23, "site": "Ge site, beside 6 O", "point_group": "mmm", "keeps_the_site's_symmetry": true, "dopant's_move_ang": 0.0, "bonds_ang": ["O 1.948", "O 1.948", "O 1.972", "O 1.972", "O 1.972", "O 1.972"], "moment_bohr_magnetons": "0.1 or less in the whole cell"}], "notes": ["Another site or form lies close, and the other methods might prefer it."]}, "lattice_strain": {"method": "r²SCAN in VASP 6.6.1 (our patched build): the doped cell's stress, less the undoped cell's and corrected for the plane waves' cutoff and the forces left on its atoms, over the host's stiffness. This is the strain that would free the cell, to first order, averaged over the dopant's orientations. It includes the free carriers' own effect. The bands below are at the undoped lattice, and the gap's further change is the undoped host's under this strain, in r²SCAN.", "known_error": "Against measured lattices, for 17 dopants in Si, Ge, diamond, GaAs, GaSb and two oxides, the median error in the strain over the dopants' density was 0.25 Å³, or 9%, with every sign right, which passed our check. In those oxides, Nb's in SrTiO₃ was 1% too large, and Sn's in In₂O₃ 37% too small. It has no layered host. ", "mean_linear_strain_percent": 0.398, "by_axis_percent": {"across c": 0.286, "along c": 0.624}, "linear_strain_over_the_dopants'_density_ang3": 2.67, "gap's_further_change_eV": -0.181}, "bands": {"method": "Each method is a self-consistent run in VASP 6.6.1 (our patched build) on the structure above, with a Gaussian smearing of 0.08 eV and no spin–orbit coupling. Our own script unfolds its orbitals by projecting them on the host's Bloch states. A doped cell's band edge is where most of the weight of the host's edge state has gone, so the dopant's own states may lie in the gap beyond it. Where the dopant splits degenerate states, an edge or valley is the mean of those that fold onto one k-point of the cell. Changes are from the same cell with no dopant, and an edge's own shift is against the mean potential at the cores of the host's atoms beyond the dopant's neighbours. A share on an atom is that of the weight within all the atoms' spheres. Carriers count as free where over half of their orbital (or 35%, if that gives a whole number of them) lies on the host's few states nearest the edge, or nearly all on its nearest dozen, and the edge itself holds some. Two filled orbitals that share one such state evenly count as one. The plane waves reach 430 eV, with the PAW files Ge_d_GW, O_GW and W_sv. The undoped host's Fermi surface for that many carriers comes from fine k-meshes of its primitive cell, in the same method, at 0 K, and gives the rigid bands' values. The unfolded band's shift and slope at one pair of k-points then give the values with the dopant, and those with the same carriers in a uniform background in its place. Those points lie away from the array's Bragg planes, on HSE06's surface for the nearest of 0.5, 1, 2 or 3 carriers in the cell. An ordered array also slows an orbital just by mixing in the host's states that it folds nearby, as a random alloy wouldn't. So the slope is divided by that which the same mixture of up to 14 of the nearest would have in the rigid bands. The Fermi level and the edges keep the array's repulsion between those states, except among nearly level ones, whose mean is taken. The optical mass is ne²/ε₀ωp², with ωp unscreened, so a measured plasma edge lies lower by about √ε∞. It has no enhancement by phonons. None of these functionals has the carriers' dynamical screening, which narrows a real doped crystal's gap, and only the hybrid has part of their exchange. The absorption edge is the lowest vertical transition that the carriers don't block, whether or not it's allowed, with no excitons or band tails. The band that holds no carriers is taken to shift as its edge does. The array folds host states near the conduction edge onto each other, and the dopant's self-consistent potential mixes them. The scattering potential is the root-mean-square matrix element between those that first become nearly level, about 1.54 eV from the edge and 0.73 Å⁻¹ apart, times the cell's volume. Where a second band is nearly level at the same wavevector, the mean includes the element with it too, which may be zero by symmetry. In the Born approximation the rate of scattering between them goes as its square. It isn't a mobility, and says nothing of scattering between other states. It's left out where the dopant mixes them strongly with further levels. Levels are from the doped cell's valence edge, and their ranges are over the k-points that were run. The dopant's own are the states with over a quarter of their weight on it, within the energies that were looked at.", "known_error": "The masses missed our check against measured plasma energies: for 10 pairs of host and dopant, HSE06's median error was 32%, and the meta-GGAs' 19 to 34%. In HSE06, Mo in In₂O₃ got no mass, and counts as a miss. P in Ge was within 1%, Sn in In₂O₃ about 10% too light, C in GaAs 45% too heavy, and Nb in SrTiO₃ 65% too light. Two labs' masses for Al in ZnO themselves differ by a factor of 1.8. The rise of the absorption edge, or of the Fermi level over the valence edge, missed our check: for 10 donors in oxides and GaN, HSE06's was always above the measured one, by a median of 0.24 eV, or 82%, and the meta-GGAs' by 0.23 to 0.29 eV. It had the right order in 39 of the 41 pairs of one lab's samples that differ by over 0.05 eV. The gap's narrowing by carriers missed our check: for Si in β-Ga₂O₃ and Zn in GaAs, HSE06 gave only about 12% of that inferred from measurements, and the meta-GGAs about 5%. Which of a dopant's carriers are bound, and its own levels, weren't checked against measurements, and one dopant in a cell can't be a mixture of charge states. Mo on 6.25% of In₂O₃'s In sites has no free electrons here in HSE06, though measured Mo-doped films have 2 to 5×10²⁰ cm⁻³. In our tests on F in ZnO and Al in Si, a cutoff of 620 eV with finer grids moved the meta-GGAs' change of gap, Fermi level and mass by at most 1%. For Al in 54 atoms of Si, a finer k-mesh moved HSE06's by 3%, 1% and under 1%. The array's shape matters. For 147 dopants in two shapes of cell, scaled to one concentration, r²SCAN's change of gap differed by a median of 0.012 eV (28% of it), and for one in ten by over 0.04 eV, or more than its own size. Between two shapes of cell, for 120 donors and acceptors in r²SCAN, the dopant's effect on the Fermi level differed by a median of 0.006 eV (2% of its depth), and for one in ten by over 0.04 eV (9%). Its effect on the mass differed by under 4% of the mass for nine in ten. ", "HSE06, a screened hybrid": {"k_mesh": "2×2×2, shifted off Γ", "spin": "It was started with a moment, and the array's moments are all parallel. An edge's level is the two spins' mean.", "outcome": "It gives no free carriers.", "moment_bohr_magnetons": {"cell": 2.0, "in_the_dopant's_sphere": 1.55, "in_its_neighbours'": 0.03}, "undoped_gap_eV": 3.72, "gap_change_eV": 0.197, "conduction_edge": {"shift_eV": 0.181, "weight_kept_percent": 95, "on_the_dopant_percent": 0.6, "minority_spin_over_majority_eV": 0.02}, "valence_edge": {"shift_eV": -0.016, "weight_kept_percent": 99, "on_the_dopant_percent": 0.1, "minority_spin_over_majority_eV": 0.014}, "gap_between_the_cell's_filled_and_empty_bands_at_the_k_points_run_eV": 0.846, "conduction_band_at_the_level_that_one_electron_for_each_dopant_would_reach": {"slope_over_the_undoped_band's": 0.89, "with_only_the_seven_nearest_put_down_to_the_array": 0.88, "with_the_array's_own_slowing": 0.87, "weight_kept_percent": 87, "on_the_dopant_percent": 3.7, "mostly_in_its_shell": "d", "on_the_replaced_atom_when_undoped_percent": 2.4}, "impurity_bands_in_the_gap": [{"spin": "majority", "mean_eV": 1.98, "range_eV": [1.97, 1.99], "filled_percent": 100, "on_the_dopant_percent": 78, "on_its_neighbours_percent": 7, "can_hold_electrons": 1}, {"spin": "majority", "mean_eV": 3.02, "range_eV": [2.99, 3.06], "filled_percent": 100, "on_the_dopant_percent": 70, "on_its_neighbours_percent": 20, "can_hold_electrons": 1}], "dopant's_own_levels": [{"shell": "d", "lies": "in the gap", "spin": "majority", "mean_eV": 1.98, "range_eV": [1.98, 1.98], "filled_percent": 100, "on_the_dopant_percent": 78}, {"shell": "d", "lies": "in the gap", "spin": "majority", "mean_eV": 3.02, "range_eV": [2.99, 3.06], "filled_percent": 100, "on_the_dopant_percent": 70}, {"shell": "d", "lies": "in the conduction band", "spin": "majority", "mean_eV": 5.04, "range_eV": [5.01, 5.09], "filled_percent": 0, "on_the_dopant_percent": 68}, {"shell": "d", "lies": "in the conduction band", "spin": "minority", "mean_eV": 5.33, "range_eV": [5.28, 5.35], "filled_percent": 0, "on_the_dopant_percent": 68}, {"shell": "d", "lies": "in the conduction band", "spin": "minority", "mean_eV": 5.98, "range_eV": [5.83, 6.26], "filled_percent": 0, "on_the_dopant_percent": 63}], "energies_looked_at_eV": [-1.2, 7.4], "notes": ["The cell's own gap is narrower than that between these edges, since other states lie between them."]}, "r²SCAN, a meta-GGA": {"k_mesh": "4×4×4, shifted off Γ", "spin": "It was started with a moment, and the array's moments are all parallel. An edge's level is the two spins' mean.", "outcome": "States that aren't host-like lie at the Fermi level and pin it, so each dopant gives about 0.04 free electrons to the host's conduction band, or 6.0×10¹⁹ cm⁻³. That is our estimate of what the band holds once it has one Fermi level with those states, whose own levels are held fixed. The run's coarse k-mesh counts 0.06. It's more sensitive still to the dopant's bonds, which are r²SCAN's in every method. ", "moment_bohr_magnetons": {"cell": 1.94, "in_the_dopant's_sphere": 1.46, "in_its_neighbours'": 0.05}, "undoped_gap_eV": 2.453, "gap_change_eV": 0.203, "conduction_edge": {"shift_eV": 0.174, "weight_kept_percent": 94, "on_the_dopant_percent": 0.7, "minority_spin_over_majority_eV": 0.02}, "valence_edge": {"shift_eV": -0.029, "weight_kept_percent": 99, "on_the_dopant_percent": 0.1, "minority_spin_over_majority_eV": 0.01}, "free_electrons": {"with_the_dopant": {"fermi_level_above_the_conduction_edge_eV": 0.201, "fermi_level_above_the_valence_edge_eV": 2.858, "absorption_edge's_rise_eV": 0.425}, "undoped_with_rigid_bands": {"fermi_level_above_the_conduction_edge_eV": 0.202, "absorption_edge's_rise_eV": 0.229, "optical_mass_in_electron_masses": 0.288, "optical_mass_by_axis": {"across c": 0.314, "along c": 0.248}, "unscreened_plasma_energy_eV": 0.534, "states_at_the_fermi_level_per_eV_cm3": 4.7e+20}, "rigid_bands'_change_with_spin_orbit_coupling": {"fermi_level's_depth_eV": 0.0, "optical_mass_percent": 0}}, "scattering_potential_for_electrons_eV_ang3": 40.0, "impurity_bands_in_the_gap": [{"spin": "majority", "mean_eV": 1.69, "range_eV": [1.67, 1.7], "filled_percent": 100, "on_the_dopant_percent": 77, "on_its_neighbours_percent": 6, "can_hold_electrons": 1}], "dopant's_own_levels": [{"shell": "d", "lies": "in the gap", "spin": "majority", "mean_eV": 1.69, "range_eV": [1.68, 1.7], "filled_percent": 100, "on_the_dopant_percent": 77}, {"shell": "d", "lies": "in the conduction band", "spin": "majority", "mean_eV": 2.79, "range_eV": [2.76, 2.84], "filled_percent": 94, "on_the_dopant_percent": 69}, {"shell": "d", "lies": "in the conduction band", "spin": "majority", "mean_eV": 3.64, "range_eV": [3.62, 3.67], "filled_percent": 0, "on_the_dopant_percent": 76}, {"shell": "d", "lies": "in the conduction band", "spin": "minority", "mean_eV": 3.92, "range_eV": [3.84, 3.97], "filled_percent": 0, "on_the_dopant_percent": 64}, {"shell": "d", "lies": "in the conduction band", "spin": "minority", "mean_eV": 4.53, "range_eV": [4.37, 4.76], "filled_percent": 0, "on_the_dopant_percent": 66}], "energies_looked_at_eV": [-1.2, 6.2], "notes": ["We couldn't follow the unfolded band at the sampled k-points, where the dopant mixes strongly with it or another band crosses it, so it's given no mass, and its Fermi level takes the host's band as rigid beyond the edge."]}, "TASK, a meta-GGA made for band gaps": {"k_mesh": "4×4×4, shifted off Γ", "spin": "It was started with a moment, and the array's moments are all parallel. An edge's level is the two spins' mean.", "outcome": "It gives no free carriers.", "moment_bohr_magnetons": {"cell": 2.0, "in_the_dopant's_sphere": 1.65, "in_its_neighbours'": -0.08}, "undoped_gap_eV": 3.386, "gap_change_eV": 0.196, "conduction_edge": {"shift_eV": 0.171, "weight_kept_percent": 94, "on_the_dopant_percent": 0.5, "minority_spin_over_majority_eV": 0.036}, "valence_edge": {"shift_eV": -0.025, "weight_kept_percent": 99, "on_the_dopant_percent": 0.1, "minority_spin_over_majority_eV": 0.004}, "gap_between_the_cell's_filled_and_empty_bands_at_the_k_points_run_eV": 0.458, "conduction_band_at_the_level_that_one_electron_for_each_dopant_would_reach": {"slope_over_the_undoped_band's": 0.92, "with_only_the_seven_nearest_put_down_to_the_array": 0.91, "with_the_array's_own_slowing": 0.88, "weight_kept_percent": 91, "on_the_dopant_percent": 2.5, "mostly_in_its_shell": "d", "on_the_replaced_atom_when_undoped_percent": 2.4}, "impurity_bands_in_the_gap": [{"spin": "majority", "mean_eV": 1.94, "range_eV": [1.92, 1.95], "filled_percent": 100, "on_the_dopant_percent": 78, "on_its_neighbours_percent": 7, "can_hold_electrons": 1}, {"spin": "majority", "mean_eV": 3.07, "range_eV": [3.03, 3.11], "filled_percent": 100, "on_the_dopant_percent": 70, "on_its_neighbours_percent": 19, "can_hold_electrons": 1}], "dopant's_own_levels": [{"shell": "d", "lies": "in the gap", "spin": "majority", "mean_eV": 1.94, "range_eV": [1.93, 1.95], "filled_percent": 100, "on_the_dopant_percent": 78}, {"shell": "d", "lies": "in the gap", "spin": "majority", "mean_eV": 3.07, "range_eV": [3.03, 3.11], "filled_percent": 100, "on_the_dopant_percent": 70}, {"shell": "d", "lies": "in the conduction band", "spin": "majority", "mean_eV": 3.92, "range_eV": [3.88, 3.95], "filled_percent": 0, "on_the_dopant_percent": 75}, {"shell": "d", "lies": "in the conduction band", "spin": "minority", "mean_eV": 5.03, "range_eV": [4.94, 5.09], "filled_percent": 0, "on_the_dopant_percent": 65}, {"shell": "d", "lies": "in the conduction band", "spin": "minority", "mean_eV": 5.56, "range_eV": [5.41, 5.74], "filled_percent": 0, "on_the_dopant_percent": 70}], "energies_looked_at_eV": [-1.2, 7.1], "notes": ["The cell's own gap is narrower than that between these edges, since other states lie between them."]}, "LAK, a meta-GGA made for gaps and bonding": {"k_mesh": "4×4×4, shifted off Γ", "spin": "It was started with a moment, and the array's moments are all parallel. An edge's level is the two spins' mean.", "outcome": "It gives no free carriers.", "moment_bohr_magnetons": {"cell": 2.0, "in_the_dopant's_sphere": 1.54, "in_its_neighbours'": 0.04}, "undoped_gap_eV": 2.87, "gap_change_eV": 0.202, "conduction_edge": {"shift_eV": 0.18, "weight_kept_percent": 95, "on_the_dopant_percent": 0.7, "minority_spin_over_majority_eV": 0.022}, "valence_edge": {"shift_eV": -0.021, "weight_kept_percent": 99, "on_the_dopant_percent": 0.1, "minority_spin_over_majority_eV": 0.011}, "gap_between_the_cell's_filled_and_empty_bands_at_the_k_points_run_eV": 0.185, "conduction_band_at_the_level_that_one_electron_for_each_dopant_would_reach": {"slope_over_the_undoped_band's": 0.93, "with_only_the_seven_nearest_put_down_to_the_array": 0.92, "with_the_array's_own_slowing": 0.9, "weight_kept_percent": 93, "on_the_dopant_percent": 1.6, "mostly_in_its_shell": "d", "on_the_replaced_atom_when_undoped_percent": 2.4}, "impurity_bands_in_the_gap": [{"spin": "majority", "mean_eV": 1.73, "range_eV": [1.71, 1.74], "filled_percent": 100, "on_the_dopant_percent": 78, "on_its_neighbours_percent": 6, "can_hold_electrons": 1}, {"spin": "majority", "mean_eV": 2.83, "range_eV": [2.8, 2.88], "filled_percent": 100, "on_the_dopant_percent": 70, "on_its_neighbours_percent": 19, "can_hold_electrons": 1}], "dopant's_own_levels": [{"shell": "d", "lies": "in the gap", "spin": "majority", "mean_eV": 1.73, "range_eV": [1.72, 1.74], "filled_percent": 100, "on_the_dopant_percent": 78}, {"shell": "d", "lies": "in the gap", "spin": "majority", "mean_eV": 2.83, "range_eV": [2.8, 2.87], "filled_percent": 100, "on_the_dopant_percent": 70}, {"shell": "d", "lies": "in the conduction band", "spin": "majority", "mean_eV": 3.93, "range_eV": [3.91, 3.95], "filled_percent": 0, "on_the_dopant_percent": 78}, {"shell": "d", "lies": "in the conduction band", "spin": "minority", "mean_eV": 4.91, "range_eV": [4.36, 5.55], "filled_percent": 0, "on_the_dopant_percent": 65}], "energies_looked_at_eV": [-1.2, 6.6], "notes": ["The cell's own gap is narrower than that between these edges, since other states lie between them."]}, "agreement": "The methods disagree on the number of free carriers. At the undoped lattice the gap widens in HSE06, r²SCAN, TASK and LAK."}, "run_times": ["PBEsol relaxation of a doped cell in VASP, 12 runs (48 to 72 atoms): 273 to 972 s each on 8 vCPUs (AMD EPYC, Intel Xeon).", "r²SCAN relaxation of a doped cell in VASP, 6 runs (48 to 72 atoms): 1,064 to 7,275 s each on 32 vCPUs (AMD EPYC, Intel Xeon).", "r²SCAN stress of the doped cell in VASP (72 atoms): 2,175 s on 32 vCPUs (Intel Xeon).", "r²SCAN stress of the undoped cell in VASP (72 atoms): 632 s on 32 vCPUs (Intel Xeon).", "r²SCAN bands of the doped cell in VASP (72 atoms): 1,870 s on 32 vCPUs (Intel Xeon).", "r²SCAN bands of the undoped cell in VASP (72 atoms): 678 s on 32 vCPUs (AMD EPYC).", "TASK bands of the doped cell in VASP (72 atoms): 1,447 s on 32 vCPUs (AMD EPYC).", "TASK bands of the undoped cell in VASP (72 atoms): 548 s on 32 vCPUs (AMD EPYC).", "LAK bands of the doped cell in VASP (72 atoms): 984 s on 32 vCPUs (AMD EPYC).", "LAK bands of the undoped cell in VASP (72 atoms): 404 s on 32 vCPUs (AMD EPYC).", "HSE06 bands of the doped cell in VASP (72 atoms): 12,481 s on 32 vCPUs (AMD EPYC).", "HSE06 bands of the undoped cell in VASP (72 atoms): 4,300 s on 32 vCPUs (Intel Xeon)."]}